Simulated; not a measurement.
{"formula": "BaSn2Bi3", "space_group": "Pmmn", "property": "Bader charges", "method": {"name": "r²SCAN+rVV10, with Bader's analysis of the density", "program": "our DFT code", "known_error": "In our tests on over 100 crystals, our DFT code's and VASP's mean charges of an element differed by 0.01 e in the median, and by about 0.3 e at most, in perchlorates, where our DFT code's match a calculation with all the electrons."}, "notes": ["Sites are numbered by element in the order of the structure's list, and are given only where an element's atoms differ by 0.05 e or more.", "A Bader charge is not an oxidation state: in a salt it's usually smaller, and in an alloy it also counts how the atoms share the space.", "Our own script averages the atoms' charges, and gives any maximum of the density on a bond between two like atoms of a non-metal or metalloid to those atoms.", "Electrons between the atoms, as in an electride, count as an atom's unless the density has a maximum there.", "The values leave out spin–orbit coupling."], "structure": {"origin_choice": 2, "cell": {"a": 4.405, "b": 16.774, "c": 5.601}, "sites": [["Ba", "2a", 0.25, 0.25, 0.2653], ["Sn", "4e", 0.25, 0.5888, 0.5739], ["Bi", "2b", 0.25, 0.75, 0.2368], ["Bi", "4e", 0.25, 0.0866, 0.7964]], "relaxed_in": "r²SCAN+rVV10", "starting_structure": "a calculated one from the Alexandria database"}, "values": {"mean_charges_e": {"Ba": 1.18, "Sn": -0.06, "Bi": -0.35}, "charges_of_unlike_sites_e": {"Bi1": -0.53, "Bi2": -0.26}, "mean_basin_volumes_Å3": {"Ba": 27.9, "Sn": 33.0, "Bi": 37.7}}, "ground_state": {"method": "r²SCAN+rVV10", "program": "our DFT code", "energy_above_hull_meV_per_atom": 116, "magnetic_order": "none"}, "run_times": {"this_property": ["Our DFT code, r²SCAN+rVV10 single point with Bader charges (12 atoms, 224 k-points): 12 s on 16 vCPUs (AMD EPYC)."]}}